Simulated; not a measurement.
{"formula": "LaPd2SnBi", "space_group": "P4/nmm", "property": "electric field gradients and quadrupole couplings", "method": {"name": "r²SCAN", "program": "dft", "known_error": "In our tests on 74 crystals, 83 quadrupole couplings of various elements lay typically 10% from the measured ones, and within 25% four times in five, though small ones can be far off."}, "notes": ["The gradients are for atoms at rest. Vzz is the tensor's principal value of largest size. A coupling is the size of eQVzz/h, for the isotope's tabulated quadrupole moment Q (Stone, IAEA, INDC(NDS)-0833, 2021, and for Bi arXiv:2503.19488). A site's number counts its element's sites in the structure's order. The gradients are calculated with harder PAW data than usual, which can change the gradients at elements other than Bi by about a tenth.", "Spin–orbit coupling is left out, which can move the gradients at and beside Sn and Bi. In our tests it moved some heavy elements' by next to nothing, and Bi's in Bi₂Se₃ by over half."], "caution": "Some of these results are doubtful; see the notes after them.", "values": {"sites": {"La": {"Vzz_1e21_V_per_m2": 1.3, "asymmetry": 0.0, "isotope": "139La", "quadrupole_coupling_size_MHz": 6.49, "highest_NQR_line_MHz": 1.39}, "Pd1": {"Vzz_1e21_V_per_m2": 0.0}, "Pd2": {"Vzz_1e21_V_per_m2": null}, "Sn": {"Vzz_1e21_V_per_m2": -13.4, "asymmetry": 0.0}, "Bi": {"Vzz_1e21_V_per_m2": 12.9, "asymmetry": 0.0, "Vzz_axis": "along c (towards a neighbouring Pd)", "isotope": "209Bi", "quadrupole_coupling_size_MHz": 131, "highest_NQR_line_MHz": 21.9}}}, "structure": {"origin_choice": 2, "cell": {"a": 4.659, "c": 10.877}, "sites": [["La", "2c", 0.25, 0.25, 0.2448], ["Pd", "2a", 0.75, 0.25, 0], ["Pd", "2c", 0.25, 0.25, 0.6195], ["Sn", "2b", 0.75, 0.25, 0.5], ["Bi", "2c", 0.25, 0.25, 0.8659]], "relaxed_in": "r²SCAN", "starting_structure": "a calculated one from the Open Quantum Materials Database"}, "ground_state": {"method": "r²SCAN", "program": "dft", "energy_above_hull_meV_per_atom": 61, "magnetic_order": "none"}, "notes_on_the_results": {"notes": ["In 10²¹ V/m², Vzz comes out as +0.06 (asymmetry 0.00) at Pd2. That isn't given as a value, since it changes much with the k-points.", "By Löwdin's projections, Bi's p orbital along the axis of Vzz holds 1.13 electrons, and the two across it 1.20 each on average. These counts move charge from anions to cations, so they compare only between sites with like neighbours, and to about 0.03 electron. In our tests an imbalance of under 0.2 electron followed the gradient poorly.", "At Pd1, Vzz is under 0.005 in size, and is counted as zero.", "At La and Sn, a coarser mesh of k-points may change the gradient by up to a quarter, or by 0.04 × 10²¹ V/m² where it is small."]}, "run_times": {"this_property": ["r²SCAN single point with electric field gradients (10 atoms, 1,620 k-points, 800 eV cutoff): 64 s on 16 vCPUs (AMD EPYC).", "r²SCAN single point with electric field gradients (10 atoms, 784 k-points, 800 eV cutoff): 2.2 min on 4 vCPUs (AMD EPYC).", "r²SCAN single point (10 atoms, 384 k-points): 39 s on 4 vCPUs (Intel Xeon).", "Together these used 29 vCPU-minutes."]}}